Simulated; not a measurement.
{"formula": "AlN", "space_group": "P6_3mc", "property": "relaxed structure and ground state", "method": {"name": "RPBE", "program": "dft", "in_general": "The crystal is relaxed with density functional theory in a plane-wave PAW code, using RPBE, a GGA functional, with spin. DFT starts from a learned potential's guess (PET-MAD or PET-OMat) where that lies near the starting structure, and from the starting structure too where the guess goes far. A few collinear magnetic orders are tried wherever a moment survives, and the relaxation keeps the starting symmetry unless such an order lowers it. All this is at 0 K, for perfectly ordered crystals, without zero-point energy, spin–orbit coupling, a Hubbard U or long-range dispersion forces."}, "structure": {"cell": {"a": 3.149, "c": 5.05}, "sites": [["Al", "2b", "1/3", "2/3", 0], ["N", "2b", "1/3", "2/3", 0.3815]], "relaxed_in": "RPBE", "starting_structure": "a measured one from the Crystallography Open Database", "before_relaxation": {"space_group": "P6_3mc", "cell": {"a": 3.111, "c": 4.978}, "sites": [["Al", "2b", "1/3", "2/3", 0], ["N", "2b", "1/3", "2/3", 0.385]]}}, "values": {"volume_Å3_per_atom": 10.84, "density_g_per_cm3": 3.14, "formation_energy_eV_per_atom": -1.216, "band_gap_eV": 3.91, "least_direct_gap_eV": 3.91, "magnetic_order": "none"}, "measured": ["Measured at an unlisted temperature: a = 3.111 Å and c = 4.978 Å (Wyckoff, Crystal Structures, volume 1, 1963; COD 9008860). The relaxed volume is 3.9% larger. In the measured cell, the relaxed fractional coordinates put every atom within 0.01 Å of its measured place."], "notes_on_the_results": {"notes": ["Relaxed AlN: space group P6_3mc, 4 atoms in the primitive cell, 10.84 Å³ per atom, 3.14 g/cm³", "Neighbours: Al has 4 N (3 at 1.91 and 1 at 1.93 Å) [AlN₄ tetrahedron]. N has 4 Al (3 at 1.91 and 1 at 1.93 Å). The shortest Al–Al distance is 3.11 Å.", "Formation energy: −1.216 eV per atom, from fcc Al (space group Fm-3m) and N₂ molecules.", "Magnetism: no moments survive from a start with parallel spins.", "Band gap (RPBE): 3.91 eV, direct, at Γ."]}, "run_times": {"this_calculation": ["RPBE single point, 2 runs (4 atoms): 2 s (1,152 k-points) and 3 s (320 k-points, spin-polarised) on 4 vCPUs (Intel Xeon).", "RPBE relaxation (4 atoms, 320 k-points, 5 steps): 9 s on 4 vCPUs (Intel Xeon).", "RPBE single point with band energies, 2 runs (4 atoms, 245 k-points): 1 s (bands at 3 k-points) and 2 s (bands at 125 k-points) on 4 vCPUs (Intel Xeon).", "Together these used 68 vCPU-seconds."]}}